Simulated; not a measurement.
{"formula": "SrV2O6", "space_group": "C2/m", "property": "point defect", "of": {"defect": "Eu on Sr's site"}, "method": {"name": "r²SCAN supercell at one k-point, searched from several starting structures in PBEsol, corrected for its size, and set against HSE06's band edges", "program": "VASP 6.6.1, with our DFT code for the band edges and the permittivity, and pydefect 0.10.1 for the correction", "known_error": "Levels of a 4f shell weren't checked against measurement, but in r²SCAN Eu's lay 1.1 and 2.9 eV nearer the valence band, in two crystals, than an empirical model of spectra puts them; formation energies were 0.5 eV off for Schottky and Frenkel pairs, nearly all in halides, and a like calculation of neutral oxygen vacancies was 0.8 eV off."}, "notes": ["Charges from +5 to −1 were calculated, in a supercell of 72 atoms whose images lie 9.8 Å apart. There, at one mean-value k-point, away from Γ, VASP relaxed 28 defect structures with PBEsol, and then, with r²SCAN, the best at each charge that the defect held. A relaxation stops, often at its first step in the second functional, once it is predicted to gain under 4 meV more in the first or 8 meV in the second, and that gain is counted. One that runs out of steps may have up to 50 meV left. The size correction (after Kumagai and Oba) uses a static permittivity of 9 to 32 by axis.", "Each charge's spin was set by Hund's rule. Only the nearest neighbours are listed, so longer bonds may be left out.", "The remaining notes are on the crystal's structure and ground state.", "In our tests on thirteen oxides of pentavalent V, the gap in r²SCAN was from 13% narrower than the measured one to 30% wider, and more often wider."], "caution": "Some of these results are doubtful; see the notes after them.", "structure": {"cell": {"a": 9.298, "b": 3.635, "c": 7.397, "beta": 109.35}, "sites": [["Sr", "2a", 0, 0, 0], ["V", "4i", 0.1858, 0, 0.6307], ["O", "4i", 0.0244, 0, 0.6794], ["O", "4i", 0.3019, 0, 0.4355], ["O", "4i", 0.3184, 0, 0.8488]], "relaxed_in": "r²SCAN", "starting_structure": "a calculated one from the Alexandria database"}, "values": {"stable_charges": null, "transition_levels": null, "formation_energy_with_fermi_level_at_valence_band_top_eV": null, "formation_energy_with_fermi_level_in_mid_gap_eV": null}, "ground_state": {"method": "r²SCAN", "program": "our DFT code", "energy_above_hull_meV_per_atom": 33, "magnetic_order": "none"}, "notes_on_the_results": {"notes": ["The perfect crystal gains by a distortion that a defect or a carrier set off in another calculation, so it is probably unstable at 0 K, and these numbers are for the undistorted form.", "The band edges are HSE06's, by our DFT code, 4.0 eV apart. Aligned by the mean electrostatic potential, HSE06's valence-band top lies 0.67 eV below r²SCAN's, and its conduction-band bottom 0.52 eV above r²SCAN's, whose gap is 2.80 eV with the supercell's settings. Unless it is said below, a deep level stays put while those edges move, so its depth changes by that edge's shift.", "The defect's levels aren't settled, since at a charge of +5 a run didn't finish or didn't settle.", "The study goes on without counting those runs of the defect, so none of the numbers below is settled. That leaves no calculated state at a charge of +5, though one there may be stable. It may lie far lower, so any formation energy below may be far too high, and any charge beyond those that were calculated is a guess. As the Fermi level rises through the gap, the defect's charge goes from +4 to +1, then 0, then −1. (+4/+1) isn't settled: at a charge of +2, a further electron may well be held like the one before it, but this method can't show by how much. The charge of +1 may not be stable at all, since the state at a charge of +2 may lie lower. (+1/0) lies 2.31 eV above the valence-band top and 1.69 eV below the conduction-band bottom. (0/−1) lies 3.28 eV above the valence-band top and 0.72 eV below the conduction-band bottom.", "At a charge of +1, with six unpaired electrons and 95% of the atoms' spin on one Eu, it has 6 O at 2.31 to 2.36 Å, where Sr had 6 O at 2.47 Å. At a charge of 0, with seven unpaired electrons and 88% of the atoms' spin on one Eu, it has 6 O at 2.29 to 2.53 Å, where Sr had 6 O at 2.47 Å. At a charge of −1, with eight unpaired electrons and 74% of the atoms' spin on one Eu, it has 6 O at 2.30 to 2.52 Å, where Sr had 6 O at 2.47 Å. At a charge of +4, with five unpaired electrons and 83% of the atoms' spin on one Eu, it has 7 O at 2.23 to 2.63 Å, where Sr had 6 O at 2.47 Å, and lies 0.6 Å off the site, and one O atom has moved 1.0 Å off its site, and two O have formed a bond of 1.34 Å.", "Formation energy, not settled: −0.28 eV with the Fermi level in mid-gap (−5.05 eV at the valence-band top and −0.69 eV at the conduction-band bottom), under the conditions of growth that favour the defect most, with chemical potentials, counted from the elements at 0 K, of −7.30 eV for Eu and −6.74 eV for Sr, in equilibrium with solid V₂O₅ from our own calculations, solid Sr₂V₂O₇, solid EuVO₄ from the Materials Project and solid SrV₆O₁₅ from the Materials Project. Where the energy is below zero, the defect would form until it had moved the Fermi level. These energies put the crystal 29 meV per atom above its competing phases of other formulas, which is within the functional's error, so it is taken as level with them, which narrows the chemical potentials' range or fixes them.", "At a charge of 0 the defect can capture a hole from the valence-band top, which frees 2.31 eV. Its luminescence isn't settled, since its levels aren't, so these numbers are only for information. The atoms then move, by 9.1 amu^½ Å in mass-weighted distance, and give 0.36 eV to phonons, so the emission peaks at 1.95 eV. Of that relaxation, 0.27 eV is the correction for the cell's size, mostly for the ions' polarisation beyond it. The motion and its forces are only those within the cell. By the forces that set off that motion, the phonons' mean energy is 99 meV, and so the Huang–Rhys factor is 3.6. That makes the band 0.44 eV wide at half its height in the cold, and 0.45 eV at 300 K. The two states' parabolas cross 2.7 eV up, which is the classical barrier to capture without light. Any error in HSE06's gap passes into these energies.", "Where Eu has a partly filled d or f shell, its levels are less sure, since r²SCAN misplaces such a shell. The spin isn't settled, since with seven unpaired electrons the charge of +4 lies only about 0.01 eV higher than with five. Spin–orbit coupling is left out, though it is strong in the f shell of Eu.", "These further numbers aren't settled. A state at a charge of +2 isn't counted, since some of the charge is in a band. If it is counted, then by r²SCAN's own states, at +4, +3, +2, +1, 0 and −1, the metastable (+3/+2) lies 0.63 eV above the valence-band top, and (+4/+1) lies 0.92 eV above the valence-band top. A carrier in a wide orbital is counted from its band edge there, and moves with it from r²SCAN to HSE06. The energy of so spread a hole depends on the cell. At its one k-point, the perfect crystal's highest filled level lies 0.09 eV below the valence-band top.", "The remaining notes are on the crystal's structure and ground state.", "The crystal lies 33 meV per atom above another structure of this formula, a measured one (COD 1540209) in space group Pnma."]}, "run_times": {"this_property": ["Our DFT code, r²SCAN single point (9 atoms, 100 k-points): 10 s on 4 vCPUs (Intel Xeon).", "Our DFT code, HSE06 single point with band energies (9 atoms, 100 k-points, bands at 2 k-points): 44 s on 16 vCPUs (AMD EPYC).", "Our DFT code, r²SCAN single point with band energies (9 atoms, 192 k-points, bands at 4 k-points): 12 s on 4 vCPUs (Intel Xeon).", "Our DFT code, r²SCAN DFPT Γ-point phonons, permittivity and Born charges with their ground state (9 atoms, 120 k-points, further k-points of its own for the field's response): 17 s on 16 vCPUs (AMD EPYC).", "pydefect, finite-size charge corrections, 33 runs: 2 to 4 s each on 4 vCPUs, summing to 81 s.", "Its runs, timed or not, include those on the perfect crystal, and any on an element, but not those behind its hull of competing phases."]}}